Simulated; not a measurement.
{"formula": "Ca4Mn3AlO10", "space_group": "Pm", "property": "relaxed structure and formation energy", "method": {"name": "r²SCAN+U (U = 1.7 eV on Mn)", "program": "dft", "known_error": "On oxides and halides with a U in our tests, it missed measured formation enthalpies by 0.03 eV per atom and volumes by 1% on average. Its competing phases and elements may have used any of our builds. Put on one zero, their energies agreed within 0.13 meV per atom in nine of ten, but about one magnetic run in fifty ended in another state."}, "notes": ["The hull is built from a list of measured and predicted phases of these elements, in the same method. Most of those were relaxed by a learned potential and then loosely by DFT, which in a few left the potential's cell as it was.", "The energies of the metals with a U, and of O₂, F₂ and Cl₂, each have a shift that is fitted to measured formation enthalpies.", "A label such as Ca1 counts that element's sites, in the structure's order.", "The formation energy is relative to fcc Ca, Mn's fitted energy, fcc Al and O₂'s fitted energy.", "In our tests on oxides, the gap in r²SCAN with a U missed measured ones by 0.5 eV on average, and was about as often too wide as too narrow.", "r²SCAN+U can choose the wrong magnetic order, or give one to a crystal that really has none."], "caution": "Some of these results are doubtful; see the notes after them.", "structure": {"cell": {"a": 7.429, "b": 7.506, "c": 7.768, "beta": 92.02}, "sites": [["Ca", "2c", 0, 0.2299, 0], ["Ca", "2c", 0.0445, 0.2369, 0.4438], ["Ca", "2c", 0.5265, 0.2323, 0.5006], ["Ca", "2c", 0.5318, 0.2365, 0.9606], ["Mn", "1a", 0.2897, 0, 0.2351], ["Mn", "1a", 0.284, 0, 0.737], ["Mn", "1a", 0.7662, 0, 0.2352], ["Mn", "1a", 0.7837, 0, 0.7386], ["Mn", "1b", 0.2754, 0.5, 0.1903], ["Mn", "1b", 0.7474, 0.5, 0.241], ["Al", "1b", 0.223, 0.5, 0.7453], ["Al", "1b", 0.8065, 0.5, 0.6832], ["O", "1a", 0.0287, 0, 0.2116], ["O", "1a", 0.0352, 0, 0.7715], ["O", "1a", 0.2668, 0, 0.4836], ["O", "1a", 0.3256, 0, -0.0073], ["O", "1a", 0.5353, 0, 0.7121], ["O", "1a", 0.7457, 0, -0.0083], ["O", "1a", 0.7883, 0, 0.4852], ["O", "1b", 0.0176, 0.5, 0.259], ["O", "1b", 0.028, 0.5, 0.6092], ["O", "1b", 0.1477, 0.5, 0.9548], ["O", "1b", 0.5161, 0.5, 0.1092], ["O", "1b", 0.6671, 0.5, 0.4932], ["O", "2c", 0.3051, 0.2553, 0.2606], ["O", "2c", 0.33, 0.2969, 0.7116], ["O", "2c", 0.7502, 0.2505, 0.2306], ["O", "2c", 0.7729, 0.2979, 0.7889]], "relaxed_in": "r²SCAN+U (U = 1.7 eV on Mn)", "before_relaxation": {"source": "a calculated one from the Materials Project", "space_group": "Pm", "cell": {"a": 7.605, "b": 7.55, "c": 7.949, "beta": 92.04}, "sites": [["Ca", "2c", 0, 0.2306, 0], ["Ca", "2c", 0.0429, 0.2422, 0.449], ["Ca", "2c", 0.5238, 0.2339, 0.513], ["Ca", "2c", 0.5383, 0.2352, 0.9652], ["Mn", "1a", 0.2825, 0, 0.2452], ["Mn", "1a", 0.2873, 0, 0.7467], ["Mn", "1a", 0.7734, 0, 0.2438], ["Mn", "1a", 0.7906, 0, 0.7448], ["Mn", "1b", 0.2659, 0.5, 0.1918], ["Mn", "1b", 0.7318, 0.5, 0.2524], ["Al", "1b", 0.2248, 0.5, 0.7554], ["Al", "1b", 0.8131, 0.5, 0.6917], ["O", "1a", 0.0254, 0, 0.2194], ["O", "1a", 0.0409, 0, 0.7912], ["O", "1a", 0.2671, 0, 0.4901], ["O", "1a", 0.3353, 0, 0.0099], ["O", "1a", 0.5405, 0, 0.7185], ["O", "1a", 0.7535, 0, 0.0021], ["O", "1a", 0.7991, 0, 0.4914], ["O", "1b", 0.0069, 0.5, 0.2608], ["O", "1b", 0.0329, 0.5, 0.6167], ["O", "1b", 0.14, 0.5, 0.958], ["O", "1b", 0.5044, 0.5, 0.109], ["O", "1b", 0.6709, 0.5, 0.5074], ["O", "2c", 0.2952, 0.2575, 0.2761], ["O", "2c", 0.3349, 0.2978, 0.7247], ["O", "2c", 0.7251, 0.2465, 0.2424], ["O", "2c", 0.7794, 0.2987, 0.7987]]}}, "values": {"formation_energy_eV_per_atom": -2.769, "energy_above_hull_meV_per_atom": 68, "band_gap_eV": 0.38, "gap_is_direct": false, "least_direct_gap_eV": 0.71, "density_g_per_cm3": 3.93, "volume_Å3_per_atom": 12.03, "magnetic_order": "ferrimagnetic", "kind_of_order_is_decided_in_this_method": true, "net_moment_μB_per_formula_unit": 4.0, "dimensions_of_bonding": 3, "is_polar": true, "nearest_neighbours_Å": {"Al–O": 1.74, "Mn–O": 1.85, "Ca–O": 2.27}, "neighbours": {"Ca1": "9 O at 2.34 to 2.99 Å [1 more O at 3.42 Å]", "Ca2": "9 O at 2.36 to 3.11 Å and 2 Mn at 3.05 and 3.14 Å [2 more O at 3.44 to 3.46 Å]", "Ca3": "8 O at 2.27 to 2.88 Å", "Ca4": "8 O at 2.30 to 2.93 Å [1 more O at 3.47 Å]", "Mn1 and Mn3": "5 O at 1.88 to 1.96 Å [MnO₅ square pyramid]", "Mn2 and Mn4": "6 O (4 at 1.85 to 2.00 and 2 at 2.26 to 2.27 Å) [MnO₆ octahedron, uneven bonds, angles 80 to 100°]", "Mn5 and Mn6": "5 O at 1.87 to 2.07 Å", "Al1 and Al2": "4 O at 1.74 to 1.77 Å [AlO₄ tetrahedron, angles 105 to 122°]", "O1, O3, O5, O6, O7 and O15": "2 Mn at 1.85 to 2.00 Å (167 to 175° apart) and 4 Ca at 2.39 to 2.72 Å", "O2, O4, O8 and O13": "2 Mn at 1.88 to 2.01 Å (156 to 164° apart) and 4 Ca (2 at 2.36 to 2.50 and 2 at 2.86 to 3.11 Å)", "O9": "2 Al at 1.76 Å (124° apart) and 2 Ca at 2.36 Å", "O10 and O12": "1 Al at 1.74 to 1.77 Å, 1 Mn at 2.03 to 2.07 Å and 2 Ca at 2.27 to 2.34 Å", "O11": "2 Mn at 1.92 and 1.97 Å (130° apart) and 2 Ca at 2.30 Å", "O14 and O16": "1 Al at 1.74 to 1.75 Å, 1 Mn at 2.26 to 2.27 Å and 3 Ca (2 at 2.28 to 2.45 and 1 at 2.88 to 2.95 Å)"}, "shortest_distances_of_other_pairs_Å": {"Al–Al": 3.12, "Ca–Al": 3.19, "Mn–Al": 3.45, "Ca–Ca": 3.45, "Mn–Mn": 3.52}, "lowest_mixture_of_other_formulas": [{"formula": "CaMn2O4", "space_group": "Pbcm", "share_of_atoms": 0.583, "formation_energy_eV_per_atom": -2.469}, {"formula": "Ca2Al2O5", "space_group": "Ima2", "share_of_atoms": 0.25, "formation_energy_eV_per_atom": -3.39, "structure_is_from": "the Materials Project"}, {"formula": "CaO", "space_group": "Fm-3m", "share_of_atoms": 0.167, "formation_energy_eV_per_atom": -3.293, "structure_is_from": "the Materials Project"}], "energy_above_that_mixture_meV_per_atom": 68}, "notes_on_the_results": {"notes": ["DFT reaches this structure both by itself and after a learned potential has taken the relaxation's first steps. No distortion of lower symmetry was looked for, except any that an order of spins or orbitals brings, so the crystal may be unstable against one.", "Through its 8 to 9 O, each Ca shares faces with 3 Ca and 2 to 4 Mn, edges with 2 Ca, 2 to 4 Mn and 0 to 1 Al, and corners with 7 to 9 Ca, 0 to 1 Mn and 1 to 2 Al. Through its 5 to 6 O, each Mn shares faces with 0 to 6 Ca, edges with 2 to 8 Ca, and corners with 0 to 2 Ca, 4 to 5 Mn (Mn–O–Mn 130 to 175°) and 0 to 2 Al. Through its 4 O, each Al shares edges with 2 Ca, and corners with 6 Ca, 3 Mn and 1 Al (Al–O–Al 124°).", "No other structure of this formula was found to lie lower.", "In rougher runs, whose k-points may differ, another magnetic order lies only 1.9 meV per Mn above the one that is given, and has a gap in r²SCAN+U that is about 0.3 eV wider.", "Occupations of the d shells' natural orbitals, out of 1 for each spin, with U = 1.7 eV on Mn: Mn1, majority 1.00, 0.99 × 2, 0.93, 0.48 and minority 0.24, 0.20, 0.10 × 2, 0.09; Mn2, majority 1.00, 0.99 × 2, 0.97, 0.43 and minority 0.24, 0.14, 0.11, 0.10, 0.07; Mn3, majority 1.00, 0.99 × 2, 0.92, 0.45 and minority 0.25, 0.21, 0.12, 0.11, 0.10; Mn4, majority 1.00, 0.99 × 2, 0.97, 0.43 and minority 0.25, 0.14, 0.11 × 2, 0.07. Other sites are left out.", "The electrons with a U may settle in several states, and this is the lowest that a search found in this cell.", "The band gap is indirect, from the zone-boundary point k = (0.5, 0.5, −0.5) to Γ. Both edges of the gap belong to the majority spin. The least direct gap within one spin lies at Γ. Here k is in the reciprocal axes of the conventional cell."]}, "run_times": {"relaxation_and_ground_state": ["The learned potential PET-OMat, first guess at the structure, which DFT may not use (36 atoms): 18 s on 4 vCPUs (AMD EPYC).", "r²SCAN+U single point, 65 runs (spin-polarised): from 13 s (36 atoms, 16 k-points, light settings) to 2.5 min (72 atoms, 48 k-points) on 16 vCPUs (AMD EPYC), summing to 50 min.", "r²SCAN+U search for the lowest filling of the orbitals, 3 runs (36 atoms, 8 k-points, spin-polarised, light settings): 31 s to 2.8 min each on 4 vCPUs (AMD EPYC), summing to 4.6 min.", "r²SCAN+U relaxation, 8 runs (spin-polarised): from 60 s (72 atoms, 12 k-points, 6 steps) to 3.1 min (36 atoms, 90 k-points, 8 steps) on 16 vCPUs (AMD EPYC), summing to 14 min.", "r²SCAN+U single point with band energies, 2 runs (36 atoms, 96 k-points, spin-polarised): 65 s (bands at 10 k-points) and 2.5 min (bands at 115 k-points) on 16 vCPUs (AMD EPYC).", "Together these used 19 vCPU-hours."]}}